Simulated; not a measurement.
{"formula": "Ti2GaN", "space_group": "P6_3/mmc", "property": "relaxed structure and ground state", "method": {"name": "LAK", "program": "VASP 6.6.1", "in_general": "The crystal is relaxed with density functional theory in VASP, a plane-wave PAW code, using LAK, a meta-GGA functional, with spin. DFT starts from a learned potential's guess (PET-MAD or PET-OMat) where that lies near the starting structure, and from the starting structure too where the guess goes far. A few collinear magnetic orders are tried wherever a moment survives, and the relaxation keeps the starting symmetry unless such an order lowers it. All this is at 0 K, for perfectly ordered crystals, without zero-point energy, spin–orbit coupling, a Hubbard U or long-range dispersion forces. VASP gives the energies, forces and stresses, and our own optimiser moves the atoms and the cell, with the stress corrected for the finite cutoff."}, "structure": {"cell": {"a": 3.021, "c": 13.418}, "sites": [["Ti", "4f", "1/3", "2/3", 0.5869], ["Ga", "2c", "1/3", "2/3", 0.25], ["N", "2a", 0, 0, 0]], "relaxed_in": "LAK", "starting_structure": "a calculated one from the Materials Project", "before_relaxation": {"space_group": "P6_3/mmc", "cell": {"a": 3.001, "c": 13.27}, "sites": [["Ti", "4f", "1/3", "2/3", 0.5872], ["Ga", "2c", "1/3", "2/3", 0.25], ["N", "2a", 0, 0, 0]]}}, "values": {"volume_Å3_per_atom": 13.26, "density_g_per_cm3": 5.62, "formation_energy_eV_per_atom": -1.22, "band_gap_eV": 0.0, "magnetic_order": "none"}, "notes_on_the_results": {"notes": ["Relaxed Ti₂GaN: space group P6_3/mmc, 8 atoms in the primitive cell, 13.26 Å³ per atom, 5.62 g/cm³", "Neighbours: Ti has 3 N at 2.10 Å, 3 Ga at 2.80 Å and 9 Ti (3 at 2.91 and 6 at 3.02 Å). Ga has 6 Ti at 2.80 Å and 6 Ga at 3.02 Å [anticuboctahedron]. N has 6 Ti at 2.10 Å [NTi₆ octahedron].", "Formation energy: −1.220 eV per atom, from ω-Ti (space group P6/mmm, ferrimagnetic in LAK, unlike the real metal; LAK puts this form 16 meV per atom lower than hcp Ti), α-Ga (space group Cmce) and N₂ molecules.", "Magnetism: no moments. No lower state came from starting with parallel spins.", "Band gap (LAK): none, so it is a metal. The density of states at the Fermi level, averaged over about 0.1 eV, is 0.42 per eV per atom."]}, "run_times": {"this_calculation": ["VASP, LAK single point, 4 runs (8 atoms): from 99 s (72 k-points, spin-polarised, light settings) to 4.2 min (363 k-points, spin-polarised, light settings) on 4 vCPUs (Intel Xeon), summing to 11 min.", "The learned potential PET-OMat, finite-difference Hessian to precondition DFT's relaxation, 2 runs (8 atoms): 9 to 10 s each on 4 vCPUs.", "VASP, LAK relaxation (8 atoms, 300 k-points, 4 steps): 7.1 min on 4 vCPUs (Intel Xeon).", "VASP, LAK relaxation (8 atoms, 507 k-points, 3 steps): 3.1 min on 16 vCPUs (AMD EPYC).", "VASP, LAK single point with band energies (8 atoms, 507 k-points, bands at 114 k-points): 2.6 min on 16 vCPUs (Intel Xeon).", "Together these used 2.7 vCPU-hours."]}}